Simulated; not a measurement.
{"formula": "Fe5(TeO3)6Cl2", "space_group": "P1", "property": "refractive index and optical absorption", "method": {"name": "r²SCAN+U+rVV10 by independent particles, moved to HSE06's gap, without excitons, local fields, phonons or spin–orbit coupling", "program": "dft", "known_error": "We have no test on magnets, and in our tests on 54 other crystals with direct gaps over 1.2 eV, it missed the refractive index measured below the gap by 3% on average."}, "notes": ["In a magnet one shift for all transitions is crude, and those within an ion's own shell, which colour many such crystals, are missing. If p, d or f levels of Te form a band edge, spin–orbit coupling mixes them, which can brighten a weak or forbidden transition, though not one that parity forbids, and can shrink the spread between polarisations.", "The onsets share the error of HSE06's gap. In our tests on 44 magnetic insulators of 3d metals, HSE06 missed the measured gap, mostly an edge of absorption, by 0.7 eV on average, and was usually too wide.", "Coordinates of k are in the reciprocal axes of the conventional cell.", "The remaining notes are on the crystal's structure and ground state.", "In our tests on oxides, the gap in r²SCAN with a U missed measured ones by 0.5 eV on average, and was about as often too wide as too narrow.", "r²SCAN+U+rVV10 can choose the wrong magnetic order, or give one to a crystal that really has none.", "With a U, an order of the d orbitals can distort a crystal far more than it really does."], "caution": "Some of these results are doubtful; see the notes after them.", "structure": {"cell": {"a": 4.889, "b": 9.255, "c": 10.249, "alpha": 75.31, "beta": 89.42, "gamma": 75.11}, "sites": [["Fe", "1a", 0, 0, 0], ["Fe", "1a", 0.0467, 0.8217, 0.5942], ["Fe", "1a", 0.232, 0.4943, 0.7542], ["Fe", "1a", 0.5211, 0.907, 0.292], ["Fe", "1a", 0.8241, 0.3197, 0.8476], ["Te", "1a", 0.1259, 0.6714, 0.1814], ["Te", "1a", 0.3488, 0.2607, 0.1015], ["Te", "1a", 0.4468, 0.1081, 0.7219], ["Te", "1a", 0.6036, 0.7175, 0.8702], ["Te", "1a", 0.6976, 0.563, 0.4963], ["Te", "1a", 0.918, 0.1413, 0.4082], ["Cl", "1a", 0.2627, 0.3536, 0.4282], ["Cl", "1a", 0.7704, 0.4596, 0.1692], ["O", "1a", 0.0694, 0.2067, 0.0128], ["O", "1a", 0.1067, 0.0288, 0.5782], ["O", "1a", 0.162, 0.2936, 0.7399], ["O", "1a", 0.2141, 0.0889, 0.2966], ["O", "1a", 0.266, 0.8493, 0.1711], ["O", "1a", 0.3151, 0.9698, 0.8602], ["O", "1a", 0.3181, 0.6957, 0.7477], ["O", "1a", 0.4159, 0.7573, 0.4664], ["O", "1a", 0.4578, 0.38, 0.9321], ["O", "1a", 0.5909, 0.4442, 0.6639], ["O", "1a", 0.628, 0.0656, 0.1301], ["O", "1a", 0.7255, 0.1318, 0.8373], ["O", "1a", 0.7439, 0.8494, 0.7279], ["O", "1a", 0.7914, 0.9563, 0.4249], ["O", "1a", 0.8332, 0.7274, 0.2957], ["O", "1a", 0.8854, 0.5308, 0.8523], ["O", "1a", 0.9415, 0.7799, 0.0112], ["O", "1a", 0.9816, 0.621, 0.5826]], "relaxed_in": "r²SCAN+U+rVV10 (U = 2.5 eV on Fe)", "starting_structure": "a calculated one from the Materials Project"}, "values": {"refractive_index_at_long_wavelengths": 2.33, "electronic_permittivity": 5.43, "refractive_index_at_589_nm": 2.4, "refractive_index_at_589_nm_by_polarisation": {"at 18° from c": 2.32, "at 41° from b": 2.38, "at 13° from a": 2.49}, "birefringence_at_long_wavelengths": 0.245, "birefringence_at_589_nm": 0.177, "abbe_number": null, "onset_of_direct_absorption_at_1_per_μm_eV": 1.25, "onset_above_band_gap_eV": 0.08, "onset_of_direct_absorption_at_10_per_μm_eV": 3.22, "direct_absorption_at_589_nm_per_μm": 0.35, "efficiency_of_an_ideal_solar_cell_0.5_μm_thick_by_direct_absorption_percent": 19.4}, "ground_state": {"method": "r²SCAN+U+rVV10", "program": "dft", "energy_above_hull_meV_per_atom": 6, "magnetic_order": "ferrimagnetic"}, "notes_on_the_results": {"notes": ["Every transition is moved up by 0.39 eV, which makes the least direct gap 1.25 eV, as in HSE06. The band gap in HSE06 is 1.17 eV, and without phonons nothing is absorbed between the two.", "The transition across r²SCAN+U+rVV10's least direct gap, at the zone-boundary point k = (0, 0.5, 0.5), is weak: its Kane energy 2|p|²/m is 0.02 eV, as a mean over polarisations. No transition at that point up to 3.0 eV higher has a mean Kane energy of 1 eV.", "Some polarisation reaches 1 per μm at 1.25 eV, but from 1.97 to 2.38 eV none does, and only at 2.65 eV do they all. The first polarisation lies at 15° from b and the last at 45° from c, 75° apart. In between, the strongest absorption falls back to 0.03 per μm, at 2.34 eV.", "Up to 8 eV, the mean ε₂, smoothed by 0.1 eV, has peaks of 0.93 at 1.6 eV and 6.0 at 5.6 eV.", "Light of 589 nm lies above the direct gap, so the index there is the real part of a complex one, which we haven't tested and which can change fast with the wavelength. The mean index rises by 0.2426 from 656 to 486 nm, for an Abbe number of 5.8, which doesn't count, since the crystal absorbs at or near those wavelengths.", "Sunlight (AM1.5G) offers 41.6 mA/cm² above the band gap of 1.17 eV, of which a film 500 nm thick on a mirror, with no reflection at its front, absorbs 24.5 by direct transitions. With only the radiative loss of a perfect absorber with that gap, a film's efficiency would be 19.4%.", "A weaker band lies below the main absorption, and the onset at 1 per μm may be either's.", "The remaining notes are on the crystal's structure and ground state.", "The crystal's relaxation began in space group P-1 with 31 atoms in the primitive cell, and didn't keep that symmetry."]}, "run_times": {"this_property": ["HSE06 single point with band energies, 2 runs (31 atoms, 20 k-points, bands at 8 k-points, spin-polarised): 3.6 to 4.1 min each on 16 vCPUs (AMD EPYC).", "PBEsol+U single point, 2 runs (31 atoms, 8 k-points, spin-polarised): 34 to 35 s each on 4 vCPUs (AMD EPYC).", "PBEsol+U search for the lowest filling of the orbitals (31 atoms, 8 k-points, spin-polarised, light settings): 2.6 min on 4 vCPUs (AMD EPYC).", "r²SCAN+U+rVV10 single point with independent-particle optics (31 atoms, 96 k-points, 48-point k-mesh for the optics, 274 bands, k·p interpolation between the k-points, spin-polarised): 4.0 min on 16 vCPUs (AMD EPYC).", "r²SCAN+U+rVV10 single point with independent-particle optics (31 atoms, 96 k-points, 1 k-point for the optics, 65 empty bands, spin-polarised): 5.9 min on 16 vCPUs (AMD EPYC).", "Together these used 4.9 vCPU-hours."]}}